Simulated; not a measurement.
{"formula": "La3Rh2AgIn3", "space_group": "P-62m", "property": "Bader charges", "method": {"name": "r²SCAN, with Bader's analysis of the density", "program": "our DFT code", "known_error": "In our tests on over 100 crystals, our DFT code's and VASP's mean charges of an element differed by 0.01 e in the median, and by about 0.3 e at most, in perchlorates, where our DFT code's match a calculation with all the electrons."}, "notes": ["A Bader charge is not an oxidation state: in a salt it's usually smaller, and in an alloy it also counts how the atoms share the space.", "Our own script averages the atoms' charges, and gives any maximum of the density on a bond between two like atoms of a non-metal or metalloid to those atoms.", "Electrons between the atoms, as in an electride, count as an atom's unless the density has a maximum there."], "values": {"mean_charges_e": {"La": 1.39, "Rh": -1.36, "Ag": -0.84, "In": -0.21}, "mean_basin_volumes_Å3": {"La": 22.6, "Rh": 26.1, "Ag": 22.9, "In": 24.4}}, "structure": {"cell": {"a": 7.696, "c": 4.211}, "sites": [["La", "3f", 0.4211, 0, 0], ["Rh", "2d", "1/3", "2/3", 0.5], ["Ag", "1a", 0, 0, 0], ["In", "3g", 0.7471, 0, 0.5]], "relaxed_in": "r²SCAN", "starting_structure": "a calculated one from the Open Quantum Materials Database"}, "ground_state": {"method": "r²SCAN", "program": "our DFT code", "energy_above_hull_meV_per_atom": 18, "magnetic_order": "none"}, "run_times": {"this_property": ["Our DFT code, r²SCAN single point with Bader charges (9 atoms, 588 k-points): 53 s on 4 vCPUs (AMD EPYC)."]}}